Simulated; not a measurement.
{"formula": "Cs4Rb2Zn2O5", "space_group": "C2/m", "property": "effective masses", "method": {"name": "r²SCAN without spin–orbit coupling or phonons, as the bare bands' conductivity masses, averaged over each edge's carriers at 300 K", "program": "The DFT code and BoltzTraP2 26.3.1", "known_error": "We have no test on bands as narrow as its holes', whose masses depend strongly on the functional, and whose real carriers often hop as small polarons, while in our tests the electrons' masses of 12 semiconductors were 8% off HSE06's."}, "notes": ["A carrier's mass is the harmonic mean over directions.", "The distance to the next band is the least at one k-point, among the states within 0.1 eV of the edge.", "Coordinates of k are in the reciprocal axes of the conventional cell.", "The remaining notes are on the crystal's structure and ground state.", "The gap of an oxide of Zn, Cd, In or tetravalent Sn in r²SCAN is often half the real one."], "values": {"electron_mass_mₑ": 0.41, "electron_masses_by_direction_mₑ": {"at 4° from [101]": 0.36, "along b": 0.4, "at 3° from [10−1]": 0.48}, "electron_density_of_states_mass_mₑ": 0.4, "effective_density_of_conduction_states_at_300_K_per_cm3": 6.4e+18, "conduction_bottom_at": "Γ", "distance_to_the_next_conduction_band_eV": 1.22, "hole_mass_mₑ": 14, "hole_masses_by_direction_mₑ": {"along b": 11, "at 16° from [101]": 12, "at 17° from [10−1]": 32}, "hole_density_of_states_mass_mₑ": 13, "effective_density_of_valence_states_at_300_K_per_cm3": 1.2e+21, "valence_top_at": "zone-boundary point k = (0, 1, 0)", "distance_to_the_next_valence_band_eV": 0.0}, "structure": {"cell": {"a": 7.207, "b": 12.314, "c": 7.107, "beta": 92.86}, "sites": [["Cs", "4g", 0, 0.2367, 0], ["Cs", "4i", 0.3389, 0, 0.6867], ["Rb", "4h", 0, 0.2228, 0.5], ["Zn", "4i", 0.1954, 0, 0.1952], ["O", "2a", 0, 0, 0], ["O", "8j", 0.2089, 0.3675, 0.7124]], "relaxed_in": "r²SCAN", "starting_structure": "a calculated one from the Open Quantum Materials Database"}, "ground_state": {"method": "r²SCAN", "program": "dft", "energy_above_hull_meV_per_atom": 6, "magnetic_order": "none"}, "notes_on_the_results": {"notes": ["The remaining notes are on the crystal's structure and ground state.", "The crystal's relaxation began in space group Cm with 13 atoms in the primitive cell, and ended within 0.03 Å of the higher symmetry of space group C2/m."]}, "run_times": {"this_property": ["r²SCAN single point with band energies, 5 runs (13 atoms, 32 k-points): from 7 s (bands at 55 k-points) to 46 s (bands at 320 k-points) on 16 vCPUs, summing to 2.1 min.", "r²SCAN single point with band energies (13 atoms, 32 k-points, bands at 42 k-points): 20 s on 4 vCPUs (AMD EPYC).", "BoltzTraP2, band interpolation and Boltzmann transport (13 atoms, 5 bands, 490 irreducible k-points): 19 s on 4 vCPUs (AMD EPYC).", "Together these used 36 vCPU-minutes."]}}